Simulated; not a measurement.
{"formula": "BaSr2Ca", "space_group": "F-43m", "property": "Bader charges", "method": {"name": "r²SCAN, with Bader's analysis of the density", "program": "our DFT code", "known_error": "In our tests on over 100 crystals, our DFT code's and VASP's mean charges of an element differed by 0.01 e in the median, and by about 0.3 e at most, in perchlorates, where our DFT code's match a calculation with all the electrons."}, "notes": ["Sites are numbered by element in the order of the structure's list, and are given only where an element's atoms differ by 0.05 e or more.", "A Bader charge is not an oxidation state: in a salt it's usually smaller, and in an alloy it also counts how the atoms share the space.", "Our own script averages the atoms' charges, and gives any maximum of the density on a bond between two like atoms of a non-metal or metalloid to those atoms.", "Electrons between the atoms, as in an electride, count as an atom's unless the density has a maximum there."], "caution": "The crystal's structure or ground state is in some doubt; see the notes after the results.", "values": {"mean_charges_e": {"Ba": 0.53, "Sr": 0.42, "Ca": -1.36}, "charges_of_unlike_sites_e": {"Sr1": 0.73, "Sr2": 0.1}, "mean_basin_volumes_Å3": {"Ba": 47.7, "Sr": 45.4, "Ca": 79.8}}, "structure": {"cell": {"a": 9.556}, "sites": [["Ba", "4a", 0, 0, 0], ["Sr", "4b", 0.5, 0.5, 0.5], ["Sr", "4c", 0.25, 0.25, 0.25], ["Ca", "4d", 0.75, 0.75, 0.75]], "relaxed_in": "r²SCAN", "starting_structure": "a calculated one from the Open Quantum Materials Database"}, "ground_state": {"method": "r²SCAN", "program": "our DFT code", "energy_above_hull_meV_per_atom": 40, "magnetic_order": "none"}, "notes_on_the_results": {"notes": ["The remaining notes are on the crystal's structure and ground state.", "Another structure of this formula, one from the Materials Project in space group Fm-3m, lies 12 meV per atom below the crystal."]}, "run_times": {"this_property": ["Our DFT code, r²SCAN single point with Bader charges (4 atoms, 1,024 k-points): 20 s on 4 vCPUs (Intel Xeon)."]}}